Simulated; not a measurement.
{"formula": "Sn2MoO6", "space_group": "P4_2/mnm", "property": "magnetic ordering temperature, exchange couplings and magnons", "method": {"name": "r²SCAN+U (U = 2.7 eV on Mo) fit to collinear orders' energies, with a classical Monte Carlo", "program": "The DFT code and UppASD 6.0.2", "known_error": "On oxides and fluorides with a U it was mostly too low, and came within a quarter of the measured ordering temperature for 7 of 9 in our first test but only 1 of 11 in a second, where it gave 0.1 to 2 times the measured one, and it was far too high for a ferromagnetic iodide."}, "notes": ["These values belong to the calculated collinear order, which may well not be the real one, and another order would have others.", "The couplings are from the energies of collinear orders, with the relaxed crystal held. 10 runs were made, in cells of up to 36 atoms. The k-meshes have 24 to 75 points.", "The model leaves out anisotropy, which can hold a collinear order against a small gain.", "The Curie–Weiss temperature is much rougher than an ordering temperature, and can have the wrong sign where couplings compete.", "A coupling's neighbours are the number of such pairs that an atom of its first site has, on average.", "With the same couplings, quantum spins S would have mean-field and Curie–Weiss temperatures (S + 1)/S times as large as these classical ones.", "With a U the couplings and magnons may still be too strong. Classical spins order too low, which can hide that in the temperature.", "The values leave out spin–orbit coupling.", "The remaining notes are on the crystal's structure and ground state.", "The gap in r²SCAN+U may be too narrow, but a U on Mo or W can also open a gap in a crystal that is really a metal.", "r²SCAN+U can choose the wrong magnetic order, or give one to a crystal that really has none."], "caution": "Some of these results are doubtful; see the notes after them.", "structure": {"cell": {"a": 4.725, "c": 9.626}, "sites": [["Sn", "4e", 0, 0, 0.3329], ["Mo", "2a", 0, 0, 0], ["O", "4f", 0.3011, 0.3011, 0], ["O", "8j", 0.3061, 0.3061, 0.3344]], "relaxed_in": "r²SCAN+U (U = 2.7 eV on Mo)", "starting_structure": "a calculated one from the Alexandria database"}, "values": {"neel_temperature_K": null, "mean_field_temperature_K": null, "curie_weiss_temperature_K": -36, "model_keeps_the_order": false, "magnon_bandwidth_meV": null, "mean_spins_with_what_they_induce_μB": {"Mo": 2.0}, "chief_couplings": [{"pair": "Mo–Mo", "distance_Å": 4.73, "neighbours": 4, "spins": "half opposed", "J_meV": -0.58}, {"pair": "Mo–Mo", "distance_Å": 5.86, "neighbours": 8, "spins": "half opposed", "J_meV": -0.51}, {"pair": "Mo–Mo", "distance_Å": 6.68, "neighbours": 2, "spins": "opposed", "J_meV": -1.4}]}, "ground_state": {"method": "r²SCAN+U", "program": "dft", "energy_above_hull_meV_per_atom": 17, "magnetic_order": "antiferromagnetic"}, "notes_on_the_results": {"notes": ["They are fitted to E = −Σ J e·e over pairs of unit vectors, so a positive J favours parallel spins. There are 3 couplings, out to 6.7 Å, which take in those of longer bonds. The fit misses the energies by 0.06 meV per spin, where those energies span 6.1 meV per spin.", "All of one atom's couplings add up to: Mo +2.80 meV. In such a sum each counts as positive where it favours this order. In the model, parallel spins lie 6.0 meV per spin above this order, with the structure held.", "Cooled in UppASD, the model ends in a spiral or canted state, 0.33 meV per spin below this order. That gain is 19.3% of the cooled state's energy. In that state the Mo–Mo pairs at 5.86 Å that are parallel in this order have a mean cosine of −0.26, and the Mo–Mo pairs at 5.86 Å that are opposed in this order have a mean cosine of −0.26.", "In a classical Monte Carlo (UppASD) the cooled state orders at 4.6 K, against 13 K in mean field. Since that state isn't the collinear order that was calculated, neither of its temperatures is given as a value."]}, "run_times": {"this_property": ["r²SCAN+U single point, 7 runs (spin-polarised): from 32 s (18 atoms, 75 k-points) to 88 s (36 atoms, 32 k-points) on 4 vCPUs (AMD EPYC), summing to 7.6 min.", "r²SCAN+U single point, 3 runs (36 atoms, spin-polarised): from 15 s (36 k-points) to 37 s (24 k-points) on 16 vCPUs, summing to 71 s.", "UppASD, classical Heisenberg Monte Carlo temperature scan with the model's ground state (4 spins and 28 couplings per cell, supercells of some thousands of spins): 35 s on 16 vCPUs (Intel Xeon).", "Together these used 59 vCPU-minutes."]}}